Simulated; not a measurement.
{"formula": "Zr5AlSn2", "space_group": "I4/mcm", "property": "phonon-limited electrical resistivity", "method": {"name": "An attempt at harmonic phonons and their coupling to the electrons by linear response in r²SCAN, without spin–orbit coupling, and then at the Boltzmann equation, whose result our own script scales to the converged plasma energy", "program": "dft", "known_error": "In our tests it gave 0.35 to 1.6 times the measured resistivities of 37 compounds, and typically 0.85 times."}, "notes": ["The DFT code relaxed the crystal again in r²SCAN, where its volume is the same. Linear response gave its harmonic phonons and their coupling to the electrons, on a mesh that stands for a supercell 11 Å wide. The electrons' smearing of 0.4 eV, with which the phonons were calculated, can hide a weak charge-density wave. For the sums over the Fermi surface, the phonons and their coupling were interpolated onto a much denser mesh."], "caution": "Some of these results are doubtful; see the notes after them.", "structure": {"cell": {"a": 11.233, "c": 5.538}, "sites": [["Zr", "4b", 0, 0.5, 0.25], ["Zr", "16k", 0.077, 0.2146, 0], ["Al", "4a", 0, 0, 0.25], ["Sn", "8h", 0.1637, 0.6637, 0]], "relaxed_in": "r²SCAN", "starting_structure": "a calculated one from the Materials Cloud three-dimensional crystals database, as copied in the data set Massive Atomic Diversity"}, "values": {"resistivity_300K_microohm_cm": null}, "ground_state": {"method": "r²SCAN", "program": "dft", "energy_above_hull_meV_per_atom": 0, "magnetic_order": "ferromagnetic", "kind_of_order_is_decided_in_this_method": false}, "notes_on_the_results": {"notes": ["No value is given. The ground state has moments, which a run in PBEsol didn't keep, and this calculation is of the crystal without them.", "The run's numbers follow all the same. They may be far off.", "By the Boltzmann equation, phonons give a perfect crystal 89.1 μΩ cm at 300 K, as the inverse of its mean conductivity. It is 138 in the plane of a and b, and 52.1 along c.", "Carriers, in r²SCAN: a plasma energy of 2.46 eV, 0.82 states per eV per atom at the Fermi level, and a root mean square speed of 0.25 × 10⁶ m/s. The plasma energy is a root mean square over directions. It is 1.88 in the plane of a and b, and 3.34 along c.", "Scattering: λ = 0.44, and λ_tr = 0.49 with each collision counted by how much it turns the current. Half of λ_tr comes from phonons under 14.9 meV. The lifetime, by Drude's formula, is 9.06 fs.", "In μΩ cm, the resistivity is 1207 λ_tr over the square of the plasma energy in eV, times 0.96 for how fully 300 K excites the phonons, and times 0.95 for the rest: the current favours the states that scatter least, and the bands change within kT of the Fermi level. With only the temperature and the phonons' excitation changed, as in Ziman's formula, it rises by 0.357% per K at 300 K, and falls to 15.2 μΩ cm at 77 K, where that formula errs high. Half of the resistivity at 77 K comes from phonons under 12.8 meV.", "The mean free path, weighted by the current, is 2.76 nm. That is so short that a real crystal's resistivity would begin to saturate, below this value. A square wire 8 nm wide along c, the best of three directions at right angles, would have 61.1 μΩ cm, if its walls scatter every electron diffusely. Wires in other directions may differ: in our two tests on cubic metals, they gave up to 7% more in NiAl, and about twice as much in ReO₃.", "By Drude's formula, the resistivity is scaled from the plasma energy on the Fermi surface's mesh to the converged one. The mean free path isn't scaled, and its change with the mesh isn't given. With an eighth of the points on the mesh for the Fermi surface, the resistivity comes out 2% lower, and changes by up to 2% along single directions, and the wire's differs by 2%. The full mesh's density of states is within 3% of the converged one. The phonons' own mesh wasn't refined. The phonons were calculated directly at none of the wavevectors that would double the primitive cell, so an instability there could be missed.", "The remaining notes are on the crystal's structure and ground state.", "The magnetic order is undecided, since the lowest states are too close to rank with confidence. DFT often gives a metal weak moments that the real one lacks, so this one's may not be real."]}, "run_times": {"this_property": ["r²SCAN single point (16 atoms, 24 k-points): 10 s on 4 vCPUs (AMD EPYC).", "r²SCAN single point (16 atoms, 320 k-points): 11 s on 16 vCPUs (AMD EPYC).", "r²SCAN relaxation (16 atoms, 160 k-points, 2 steps): 9 s on 16 vCPUs (AMD EPYC).", "r²SCAN DFPT electron–phonon coupling with its ground state, Boltzmann resistivity and Eliashberg equations (16 atoms, 81 k-points, 3-point q-mesh, 1,536-point fine k- and q-mesh): 66 min on 60 vCPUs (Intel Xeon).", "Together these used 66 vCPU-hours."]}}